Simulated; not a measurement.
{"formula": "Ti2Co2Sn", "space_group": "Cmmm", "property": "magnetic ordering temperature, exchange couplings and magnons", "method": {"name": "r²SCAN linear response, with a classical Monte Carlo", "program": "The DFT code and UppASD 6.0.2"}, "notes": ["The spins are turned slightly, with all the electrons free to relax, and the energy is mapped on E = −Σ J e·e over pairs of unit vectors, so a positive J favours parallel spins.", "The Curie–Weiss temperature is much rougher than an ordering temperature, and can have the wrong sign where couplings compete.", "A coupling's neighbours are the number of such pairs that an atom of its first site has, on average.", "The values leave out spin–orbit coupling.", "The remaining notes are on the crystal's structure and ground state.", "r²SCAN puts the magnetic metals Cr, Fe and Co too low in energy beside many of their compounds, so one that has been made can seem unstable, most of all where that element is among its competing phases.", "r²SCAN can give a metal moments that are too large, or that the real one lacks, and can choose the wrong order."], "caution": "Some of these results are doubtful; see the notes after them.", "structure": {"cell": {"a": 3.911, "b": 13.155, "c": 3.011}, "sites": [["Ti", "4i", 0, 0.1534, 0], ["Co", "4j", 0, 0.3091, 0.5], ["Sn", "2c", 0.5, 0, 0.5]], "relaxed_in": "r²SCAN", "starting_structure": "a calculated one from the Alexandria database"}, "values": {"neel_temperature_K": 346, "mean_field_temperature_K": 475, "curie_weiss_temperature_K": 246, "model_keeps_the_order": true, "magnon_bandwidth_meV": 401, "fastest_magnon_speed_km_per_s": 73, "slowest_magnon_speed_km_per_s": 35, "mean_spins_by_hirshfeld_partitioning_μB": {"Co": 0.88}, "chief_couplings": [{"pair": "Co–Co", "distance_Å": 2.5, "neighbours": 2, "spins": "opposed", "J_meV": -8.4}, {"pair": "Co–Co", "distance_Å": 3.01, "neighbours": 2, "spins": "parallel", "J_meV": 28.9}, {"pair": "Co–Co", "distance_Å": 3.91, "neighbours": 4, "spins": "opposed", "J_meV": -2.8}, {"pair": "Co–Co", "distance_Å": 3.91, "neighbours": 2, "spins": "parallel", "J_meV": 0.8}, {"pair": "Co–Co", "distance_Å": 4.94, "neighbours": 4, "spins": "parallel", "J_meV": 0.5}, {"pair": "Co–Co", "distance_Å": 5.02, "neighbours": 1, "spins": "parallel", "J_meV": 8.0}, {"pair": "Co–Co", "distance_Å": 6.02, "neighbours": 2, "spins": "parallel", "J_meV": 7.7}, {"pair": "Co–Co", "distance_Å": 9.03, "neighbours": 2, "spins": "parallel", "J_meV": 1.8}, {"pair": "Co–Co", "distance_Å": 9.03, "neighbours": 2, "spins": "parallel", "J_meV": -0.3}]}, "ground_state": {"method": "r²SCAN", "program": "dft", "energy_above_hull_meV_per_atom": 128, "magnetic_order": "antiferromagnetic"}, "notes_on_the_results": {"notes": ["In this calculation it is a metal. The moment on Ti (0.22 μB) counts as induced, and not as a spin. Induced moments are by Hirshfeld's partitioning. The spins of Co are given the atoms' own moments, by Hirshfeld's partitioning, since the DFT code's figure for the moment that turns with each is much smaller, or of the other sign. The magnons depend on that choice, and are rough.", "All of one atom's couplings add up to: Co +123 meV. In such a sum each counts as positive where it favours this order. The model fades them out between 12 and 24 Å, and each sum is of the faded ones, though the chief couplings are given whole. In the model, parallel spins lie 30 meV per spin above this order, with the structure held.", "In the model this order is stable against every small turn, so no spiral, canting or other order lies lower.", "Moments this small change their size as they turn, which the model leaves out, so the temperatures may be wrong by a factor of two or more.", "The magnons are from linear spin-wave theory without anisotropy. The higher magnons would be broadened by the electrons' spin flips. The model holds these small moments at a fixed size, so its magnons may be far off.", "The response is on a k-mesh of 616 points, with a smearing of 0.1 eV.", "A metal's distant couplings converge slowly. In our test on 142 metals of up to 16 atoms, by the force theorem, a k-mesh 1.5 times as fine, with the couplings faded out by 36 Å, changed the mean-field temperature by a median 1%. It changed those stiffnesses and magnon speeds that we would give as values by a median 3%, and one in ten by over 14%, and it reversed the order's stability against small turns in 9 of the metals.", "The remaining notes are on the crystal's structure and ground state.", "Another structure of this formula, one from Alexandria in space group P4/mbm, lies 42 meV per atom below the crystal."]}, "run_times": {"this_property": ["r²SCAN single point (10 atoms, 96 k-points, spin-polarised, light settings): 12 s on 4 vCPUs (Intel Xeon).", "r²SCAN single point with exchange couplings (10 atoms, 616 k-points, spin-polarised): 10 min on 8 vCPUs (Intel Xeon).", "UppASD, classical Heisenberg Monte Carlo temperature scan with the model's ground state and spin waves (4 spins and 2,984 couplings per cell, supercells of some thousands of spins): 12 min on 4 vCPUs (Intel Xeon).", "Together these used 2.2 vCPU-hours."]}}